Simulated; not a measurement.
{"formula": "V12AuAl3", "space_group": "Pmmm", "property": "Mössbauer parameters", "of": {"nucleus": "197Au"}, "method": {"name": "r²SCAN", "program": "dft", "known_error": "Those of linear gold(I) were 11 to 38% too small, and those of square-planar gold(III) up to 1.9 mm/s off, most of all where the measured one is near zero. These runs use the DFT code's usual PAW data, as the ground state did."}, "notes": ["The hyperfine field rests on the calculated magnetic order, leaves out its orbital and dipolar parts, which can be as large, and isn't given as a value. It has hardly been tested at this nucleus, and may be several times off.", "Spin–orbit coupling is left out, which can move the gradients at and beside Au. In our tests it moved some heavy elements' by next to nothing, and Bi's in Bi₂Se₃ by over half.", "The gradients are those of the magnetic state, whose order, uneven filling of the orbitals or slight distortion can give a site a gradient or an asymmetry that the structure's symmetry forbids.", "Where the asymmetry is near 1, the signs and Vzz's axis say little.", "The line was fitted to shifts from −1.47 to +2.45 mm/s, so one outside that range may be further off.", "The remaining notes are on the crystal's structure and ground state.", "r²SCAN can give a metal moments that are too large, or that the real one lacks, and can choose the wrong order."], "caution": "The crystal's structure or ground state is in some doubt; see the notes after the results.", "values": {"sites": {"Au": {"isomer_shift_mm_per_s": null, "quadrupole_splitting_mm_per_s": 0.24, "Vzz_1e21_V_per_m2": 1.95, "asymmetry": 0.98, "contact_hyperfine_field_T": null}}}, "structure": {"cell": {"a": 4.808, "b": 4.859, "c": 9.624}, "sites": [["V", "2i", 0.2483, 0, 0], ["V", "2j", 0.2595, 0, 0.5], ["V", "2r", 0, 0.5, 0.1248], ["V", "2r", 0, 0.5, 0.3707], ["V", "4v", 0.5, 0.2472, 0.2533], ["Au", "1f", 0.5, 0.5, 0], ["Al", "1h", 0.5, 0.5, 0.5], ["Al", "2q", 0, 0, 0.2507]], "relaxed_in": "r²SCAN", "starting_structure": "a calculated one from the Alexandria database"}, "ground_state": {"method": "r²SCAN", "program": "dft", "energy_above_hull_meV_per_atom": 64, "magnetic_order": "antiferromagnetic"}, "notes_on_the_results": {"notes": ["The parameters are for atoms at rest. Velocities are for the γ ray of 77.3 keV. The splitting has the sign of eQVzz, for the ground level's tabulated quadrupole moment Q of +547 mb (Stone, IAEA, INDC(NDS)-0833, 2021).", "At Au the isomer shift comes out as +6.45 mm/s.", "At Au the asymmetry is so near 1 that the quadrupole splitting and Vzz have no sign.", "At Au the calculation gives a contact hyperfine field of zero.", "By Löwdin's projections in the DFT code, Au's d orbitals hold 9.40 electrons, and dxy + dx²−y² − (dxz + dyz)/2 − dz² is 0.00, with z along the axis of Vzz. These counts move charge from anions to cations, so they compare only between sites with like neighbours, and to about 0.03 electron. A positive imbalance makes Vzz more positive, but uneven p orbitals, which aren't counted, often outweigh it.", "The isomer shift is against a source in Pt, from the density at the nucleus by a straight line that is fitted to the measured shifts of 12 sites. It misses those by nearly a fifth of their range, so the shift isn't given as a value.", "The remaining notes are on the crystal's structure and ground state.", "In its magnetic order, a distortion shifts atoms by up to 0.01 Å, which is averaged out in the structure that is given."]}, "run_times": {"this_property": ["r²SCAN single point with electric field gradients (32 atoms, 224 k-points, spin-polarised): 8.6 min on 16 vCPUs (Intel Xeon).", "r²SCAN single point with electric field gradients on a coarser k-mesh as a check (32 atoms, 108 k-points, spin-polarised): 4.5 min on 16 vCPUs (Intel Xeon).", "r²SCAN single point (32 atoms, 224 k-points, spin-polarised): 5.6 min on 16 vCPUs (AMD EPYC).", "Together these used 5.0 vCPU-hours."]}}